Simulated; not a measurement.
{"formula": "Ca2Fe2O7", "space_group": "Imma", "property": "altermagnetism and spin splitting", "method": {"name": "r²SCAN+U (U = 2.5 eV on Fe)", "program": "The DFT code and BoltzTraP2 26.3.1", "known_error": "Its classing of a given order agreed with a second analysis for all 137 antiferromagnets in our tests, and r²SCAN overstated the largest splitting by 40% in the one metal that we set against photoemission (Yang et al., arXiv:2405.12575)."}, "notes": ["These values belong to the calculated collinear order, which may well not be the real one, and another order would have others.", "A mean splitting is over a k-mesh with points where symmetry allows no splitting, which in our tests made it typically 5% too low, and can hide most of a small one.", "The remaining notes are on the crystal's structure and ground state.", "r²SCAN+U can choose the wrong magnetic order, or give one to a crystal that really has none."], "caution": "The crystal's structure or ground state is in some doubt; see the notes after the results.", "structure": {"cell": {"a": 6.95, "b": 9.746, "c": 7.17}, "sites": [["Ca", "4a", 0, 0, 0], ["Ca", "4c", 0.25, 0.25, 0.25], ["Fe", "4b", 0, 0, 0.5], ["Fe", "4d", 0.25, 0.25, 0.75], ["O", "4e", 0, 0.25, 0.8482], ["O", "8h", 0, 0.091, 0.2796], ["O", "16j", 0.2032, 0.1192, 0.5666]], "relaxed_in": "r²SCAN+U (U = 2.5 eV on Fe)", "starting_structure": "a guess, made by putting other elements into another crystal's structure, and relaxing or resizing it with learned potentials"}, "values": {"is_altermagnet": true, "largest_spin_moment_within_a_sphere_μB": 2.84, "wave_type": "d", "mean_splitting_in_the_top_1_eV_of_filled_states_eV": 0.059, "mean_splitting_in_the_bottom_1_eV_of_empty_states_eV": 0.14, "largest_splitting_in_those_filled_states_eV": 0.475, "largest_spin_polarisation_of_a_current_percent": 53, "is_clearly_below_other_sorts_of_order": false, "best_other_order_less_best_altermagnet_meV_per_magnetic_atom": 0.7}, "ground_state": {"method": "r²SCAN+U", "program": "dft", "energy_above_hull_meV_per_atom": 135, "magnetic_order": "antiferromagnetic", "kind_of_order_is_decided_in_this_method": false}, "notes_on_the_results": {"notes": ["In the calculated order, spins are opposed in all of the Fe2–Fe2 pairs at 3.48 Å and in half of the Fe1–Fe2 pairs at 3.49 Å. An element's sites are numbered as they come in the structure. The real crystal's pattern can be another.", "It is an altermagnet, of d-wave type. No translation or inversion takes one spin's atoms to the other's, but a twofold rotation does. So the two spins' bands are split, with a sign that changes across two surfaces through Γ. Of the orders that were searched, the best that isn't an altermagnet lies within 4 meV per Fe of it, which is too close to rank. An order that alternates from cell to cell is no altermagnet. For each of the 5 distinct ways to double the cell, the one that is most like this order was also run, with no atom moved from this order's own relaxed structure. The lowest of those, which alternates across the (011) planes, lies 4.9 meV per Fe higher. The energy that is given for the best other order counts the lowest of the doubled cells too.", "The splittings leave out spin–orbit coupling, and are between each band and the same band of the other spin at its k-point. The largest splitting found in the top 1 eV of the filled states is 0.48 eV, between −0.12 and +0.35 eV from the Fermi level, at a point near k = (0.05, 0.29, 0.33). Bands are paired in order of energy, which understates a splitting where they cross. By BoltzTraP2, at 300 K and with one relaxation time for both spins, a current is polarised by up to 53%, one way roughly along [2 −3 3] and the other way roughly along [2 −3 −3]. Here k is in the reciprocal axes of the conventional cell.", "The remaining notes are on the crystal's structure and ground state.", "The magnetic order is undecided, since the lowest states are too close to rank with confidence.", "In its magnetic order, a distortion shifts atoms by up to 0.02 Å, which is averaged out in the structure that is given.", "The crystal comes out as a metal with its U, which suits insulators: a U favours moments, and an order of charges or orbitals that would open a gap can be missed."]}, "run_times": {"this_property": ["BoltzTraP2, band interpolation and Boltzmann transport for one spin (22 atoms, 7 bands, 473 irreducible k-points): 3 s on 16 vCPUs (AMD EPYC).", "r²SCAN+U single point, 6 runs (spin-polarised): from 38 s (22 atoms, 192 k-points) to 2.1 min (44 atoms, 96 k-points) on 16 vCPUs (AMD EPYC), summing to 8.0 min.", "Together these used 2.2 vCPU-hours."]}}